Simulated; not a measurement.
{"formula": "RbNa2Te4", "space_group": "C2/c", "property": "plasma frequency and Fermi velocity", "method": {"name": "r²SCAN+rVV10", "program": "The DFT code and BoltzTraP2 26.3.1", "known_error": "In our tests on 28 metals, its plasma frequencies missed the measured ones by 13% in the median and were mostly too high, most of all in the magnets Fe and FeSn, at 1.7 and 2.6 times the measured."}, "notes": ["BoltzTraP2 interpolated the bands from 896 irreducible k-points. The sums over the Fermi surface are at 300 K, without spin–orbit coupling. The plasma frequency is Drude's, unscreened. All electrons are taken to have one mean free path λ, which isn't calculated. Correlations that make electrons heavier are left out."], "structure": {"cell": {"a": 20.758, "b": 5.028, "c": 9.345, "beta": 103.3}, "sites": [["Rb", "4e", 0, 0.1176, 0.25], ["Na", "8f", 0.2455, 0.4761, 0.6238], ["Te", "8f", 0.1361, 0.3945, 0.821], ["Te", "8f", 0.1399, 0.0127, 0.0691]], "relaxed_in": "r²SCAN+rVV10", "starting_structure": "a calculated one from the Alexandria database"}, "values": {"plasma_frequency_eV": 3.82, "rms_fermi_velocity_1e5_m_per_s": 7.51, "resistivity_times_mean_free_path_1e-16_ohm_m2": 29.0, "lowest_plasma_frequency_eV": 0.73, "highest_plasma_frequency_eV": 5.08, "resistivity_times_mean_free_path_along_best_axis_1e-16_ohm_m2": 17.7, "resistivity_times_mean_free_path_along_worst_axis_1e-16_ohm_m2": 228}, "ground_state": {"method": "r²SCAN+rVV10", "program": "dft", "energy_above_hull_meV_per_atom": 73, "magnetic_order": "none"}, "notes_on_the_results": {"notes": ["The plasma frequency is 5.08 eV along c, 4.18 along b and 0.73 normal to the bc plane, with a root mean square of 3.82. On their own k-mesh, these sums have 0.34 states per eV and atom at the Fermi level.", "The resistivity times λ is 17.7 × 10⁻¹⁶ Ω m² along c, 23.5 along b and 228 normal to the bc plane, with a harmonic mean of 29.0."]}, "run_times": {"this_property": ["r²SCAN+rVV10 single point with band energies, 7 runs (14 atoms, 120 k-points): from 15 s (bands at 348 k-points) to 58 s (bands at 320 k-points) on 16 vCPUs, summing to 4.4 min.", "BoltzTraP2, band interpolation and Boltzmann transport, 4 runs (14 atoms, 5 bands): from 4 s (50 irreducible k-points) to 6 s (896 irreducible k-points) on 4 vCPUs (AMD EPYC), summing to 19 s.", "Together these used 72 vCPU-minutes."]}}